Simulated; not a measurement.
{"material": "amorphous SiO₂/largely crystalline HfO₂ with an oxide layer of 75% Zr and 25% Sr", "family": "dipole layers between amorphous silica and largely crystalline hafnia", "design": {"dopant": "Sr", "codopant": "Zr", "share": 75}, "added_cations_1e14_per_cm2": {"Sr": 1.81, "Zr": 5.44}, "method": "Learned potentials made this structure. NEP89 quenched the two films, and PET-MAD relaxed them, and then, with every mass set to 25 u, melted the middle of the stack at 5000 K, held it at 3200 K for 4.5 ps, cooled it to 1400 K in 9 ps and then to 100 K, and relaxed it. r²SCAN at 500 eV (PAW, Γ point, dipole correction) then relaxed it for up to 12 steps, towards 0.12 eV/Å. Atoms tagged 0 stayed where the potentials put them, and those tagged 2 moved as one body. The undoped stacks' and crystalline oxides' values were calculated beforehand in the DFT code, with the same PAW files. A threshold shift is the vacuum step of a blank, which is the same stack with a layer of HfO₂, less this stack's.", "check_against_measurements": "This method missed its check: for six elements, differences between mean shifts were 0.32 V off, where 0.25 was allowed and predicting no change gives 0.44. That supports a large change's direction, and not its size. The other quantities are unchecked. Measured with Sr alone, in other stacks: the most negative of five caps of unknown dose (Kirsch et al., Applied Physics Letters, 2008), whose shifts were 0.25 to 0.6 V in size (Sivasubramani et al., VLSI Symposium 2007). No measured shift was compared for Zr.", "limits": "There is no silicon channel, gate metal or fixed charge, and the layer was put at the interface by hand. The potentials have no explicit long-range electrostatics. PET-MAD's energies favour large dipoles more than r²SCAN's do, so it probably exaggerates differences between layers. The slab's free faces can set its gap. The melt's height is fixed by an assumed volume for each oxide, which the added thickness mostly repeats.", "note": "This is one small glass. Its step scatters from glass to glass by 0.6 to 1.2 V, depending on the layer, so only the mean of many is a prediction. A state's shares are as the DFT code divides it among the atoms, and another division would give other shares.", "zero_of_the_shifts": "The blank only adds HfO₂ to HfO₂, which should shift nothing, yet its vacuum step lies 0.26 ± 0.05 V from that of the stack with no layer, for an unknown cause. So the zero of these shifts is unsure by about that much, and those from the blank were mostly more negative than the measured ones.", "threshold_shift_of_all_cells_V": {"mean": -0.429, "standard_error": 0.064, "cells": 127, "mean_from_the_stack_with_no_layer": -0.161}, "r2SCAN": {"vacuum_step_hafnia_less_silica_eV": -2.177, "slab_gap_eV": 3.127, "highest_filled_state_shares": {"O": 0.94, "Si": 0.04, "Hf": 0.0, "Zr": 0.0, "Sr": 0.01}, "lowest_empty_state_shares": {"O": 0.45, "Si": 0.0, "Hf": 0.54, "Zr": 0.0, "Sr": 0.0}, "threshold_shift_V": 1.075, "largest_force_left_eV_per_angstrom": 0.1, "dopants": {"Sr": {"effective_coordination_number": 6.81, "oxygen_bond_angstrom": 2.56, "share_of_its_oxygens_on_Si": 0.21, "share_of_its_oxygens_on_Hf": 0.71}, "Zr": {"effective_coordination_number": 5.02, "oxygen_bond_angstrom": 2.079, "share_of_its_oxygens_on_Si": 0.31, "share_of_its_oxygens_on_Hf": 0.69}}, "Si_O_Si_bridges": 43, "oxygens_on_one_Si": 11, "O_O_bonds": 0}, "structure_from_the_learned_potentials": {"cell_angstrom": [10.5, 10.5, 29.0], "elements": "O Si O Si O O Si Si O Si O Si O O O O Si O O O O Si Si O O O Si O O O O O Si O O O O Si O O O O Si O O Si Si Si O O O Si O O Si O O O O O O Si Si O O O O O Si Si Si Si O O O O O Hf O Hf O Hf O O O O Hf O O O Hf O O O Hf Hf O O O O O Hf O O O Hf O O O O O Hf Hf Hf Hf Hf Hf O O Hf O O O O Hf Hf O Hf O O Hf O Hf O O O O Hf Hf Hf O O O O O Zr Zr O O O Zr O O O O O Zr O O Zr Sr Zr O O O Sr", "tags": "1100011110000011101010000110011010101000100101000000110010011111111111001212111211112212122112111112212212221221121221222122121222221111221212111111111111111111111111", "positions_angstrom": [[0.466, 1.447, 12.003], [4.426, 1.194, 13.063], [5.775, 4.204, 5.547], [0.482, 7.724, 6.19], [7.397, 4.171, 7.557], [2.677, 3.79, 10.024], [5.77, 0.906, 10.074], [4.443, 8.75, 12.432], [10.47, 8.862, 15.88], [7.151, 4.893, 6.11], [1.87, 5.605, 8.426], [2.647, 4.184, 8.436], [4.549, 8.046, 6.448], [10.038, 4.964, 7.422], [6.588, 2.259, 9.554], [7.746, 5.186, 9.926], [6.581, 6.329, 9.745], [0.224, 9.252, 5.646], [7.48, 7.697, 9.783], [6.677, 8.81, 7.561], [8.162, 0.468, 14.847], [1.114, 0.074, 6.098], [10.056, 5.0, 5.79], [2.691, 8.866, 8.351], [0.391, 0.531, 7.467], [5.587, 5.325, 20.116], [2.743, 4.326, 11.553], [0.072, 7.45, 7.766], [1.223, 1.496, 5.317], [10.243, 5.872, 9.937], [0.881, 0.881, 15.013], [8.544, 4.627, 5.286], [3.29, 9.742, 9.635], [0.797, 4.043, 5.31], [4.254, 3.991, 12.098], [3.434, 2.932, 5.601], [6.857, 10.209, 9.854], [5.918, 7.465, 7.079], [4.088, 4.281, 7.7], [10.306, 6.548, 5.308], [1.968, 10.473, 10.217], [8.363, 1.619, 7.652], [0.286, 5.98, 8.446], [9.577, 3.438, 10.729], [2.669, 10.062, 6.152], [2.699, 6.324, 13.376], [9.507, 0.617, 8.274], [7.537, 9.067, 8.907], [5.611, 6.534, 8.371], [2.092, 7.518, 6.138], [8.942, 9.605, 8.379], [4.738, 3.371, 6.504], [9.325, 3.218, 14.292], [9.802, 1.078, 9.772], [7.131, 2.637, 8.041], [1.788, 3.089, 7.564], [9.235, 5.489, 12.281], [5.706, 2.26, 7.274], [6.842, 6.506, 6.142], [1.484, 9.576, 12.713], [4.434, 0.352, 9.241], [9.637, 1.873, 11.139], [5.651, 4.842, 12.287], [5.65, 5.907, 11.013], [3.369, 5.257, 14.4], [8.388, 1.455, 12.048], [2.855, 1.37, 12.284], [3.973, 8.865, 10.881], [1.662, 0.308, 11.774], [9.137, 4.994, 10.737], [1.808, 2.898, 5.926], [3.081, 8.616, 6.786], [4.17, 10.064, 13.429], [2.021, 9.042, 23.71], [5.264, 9.209, 15.979], [5.521, 9.039, 23.706], [3.864, 9.311, 18.526], [0.281, 6.158, 19.352], [9.033, 6.803, 18.179], [3.772, 2.642, 23.272], [2.177, 2.333, 19.262], [3.798, 4.626, 19.41], [6.712, 3.656, 15.691], [8.981, 5.726, 15.388], [3.774, 4.112, 21.881], [7.274, 4.11, 21.89], [7.26, 6.187, 19.215], [2.03, 6.598, 23.655], [0.901, 5.39, 17.602], [0.271, 4.114, 21.894], [7.271, 2.637, 23.277], [2.087, 10.388, 20.073], [5.591, 0.108, 20.065], [9.021, 6.598, 23.662], [3.01, 8.221, 19.912], [0.439, 1.369, 19.514], [5.934, 1.16, 13.938], [4.428, 1.338, 17.416], [6.281, 6.346, 17.047], [2.025, 3.79, 23.702], [7.276, 1.385, 21.691], [4.822, 7.858, 17.37], [3.78, 6.64, 21.696], [0.264, 1.388, 21.696], [8.957, 5.407, 20.134], [5.524, 5.229, 22.178], [0.269, 9.36, 21.896], [7.274, 6.638, 21.7], [3.7, 2.082, 14.336], [3.77, 9.36, 21.889], [9.02, 3.789, 23.71], [6.891, 5.65, 15.239], [9.778, 0.232, 16.005], [3.773, 7.891, 23.283], [3.83, 1.015, 19.304], [0.271, 7.893, 23.29], [9.022, 5.23, 22.186], [1.172, 3.916, 15.296], [5.523, 1.346, 23.642], [7.272, 7.89, 23.286], [3.77, 1.385, 21.69], [9.007, 0.006, 20.028], [7.274, 9.357, 21.892], [5.523, 6.596, 23.656], [7.625, 2.296, 13.627], [0.27, 2.642, 23.28], [5.0, 2.868, 19.428], [5.522, 10.474, 22.173], [0.274, 6.64, 21.704], [9.02, 9.041, 23.714], [2.02, 10.477, 22.179], [5.519, 3.788, 23.703], [7.364, 10.023, 19.03], [7.14, 1.527, 18.333], [6.559, 8.117, 18.952], [3.944, 4.304, 17.393], [2.02, 1.35, 23.647], [9.02, 10.477, 22.18], [7.553, 2.781, 19.847], [2.025, 5.23, 22.18], [1.972, 5.171, 20.108], [9.018, 1.347, 23.653], [7.247, 4.175, 18.441], [1.206, 7.864, 19.349], [8.331, 9.557, 17.278], [1.782, 2.35, 14.005], [5.619, 2.852, 17.333], [3.221, 7.2, 16.356], [3.838, 6.698, 18.899], [5.269, 1.183, 11.587], [8.941, 7.766, 16.427], [3.583, 7.68, 13.322], [5.835, 5.771, 13.621], [6.808, 3.737, 12.522], [1.235, 6.512, 14.121], [2.601, 5.933, 11.793], [2.511, 5.315, 16.224], [9.463, 2.779, 19.65], [7.483, 7.85, 15.067], [6.436, 9.624, 14.467], [9.616, 3.71, 16.983], [10.284, 4.976, 13.872], [10.312, 1.281, 17.606], [6.024, 8.634, 12.744], [1.504, 3.859, 12.562], [2.238, 9.152, 14.899]]}, "structure_after_r2SCAN": {"cell_angstrom": [10.5, 10.5, 29.0], "elements": "O Si O Si O O Si Si O Si O Si O O O O Si O O O O Si Si O O O Si O O O O O Si O O O O Si O O O O Si O O Si Si Si O O O Si O O Si O O O O O O Si Si O O O O O Si Si Si Si O O O O O Hf O Hf O Hf O O O O Hf O O O Hf O O O Hf Hf O O O O O Hf O O O Hf O O O O O Hf Hf Hf Hf Hf Hf O O Hf O O O O Hf Hf O Hf O O Hf O Hf O O O O Hf Hf Hf O O O O O Zr Zr O O O Zr O O O O O Zr O O Zr Sr Zr O O O Sr", "tags": "1100011110000011101010000110011010101000100101000000110010011111111111001212111211112212122112111112212212221221121221222122121222221111221212111111111111111111111111", "positions_angstrom": [[0.489, 1.538, 11.939], [4.482, 1.273, 12.996], [5.775, 4.204, 5.547], [0.482, 7.724, 6.19], [7.397, 4.171, 7.557], [2.648, 3.753, 9.998], [5.778, 0.931, 10.013], [4.512, 8.834, 12.32], [10.631, 9.019, 15.637], [7.151, 4.893, 6.11], [1.87, 5.605, 8.426], [2.647, 4.184, 8.436], [4.549, 8.046, 6.448], [10.038, 4.964, 7.422], [6.605, 2.286, 9.548], [7.709, 5.189, 9.882], [6.576, 6.352, 9.711], [0.224, 9.252, 5.646], [7.487, 7.704, 9.782], [6.677, 8.81, 7.561], [8.276, 0.552, 14.579], [1.114, 0.074, 6.098], [10.056, 5.0, 5.79], [2.691, 8.866, 8.351], [0.391, 0.531, 7.467], [5.365, 5.444, 19.696], [2.709, 4.406, 11.465], [0.072, 7.45, 7.766], [1.223, 1.496, 5.317], [10.222, 5.919, 9.928], [1.023, 1.013, 14.836], [8.544, 4.627, 5.286], [3.305, 9.822, 9.562], [0.797, 4.043, 5.31], [4.206, 4.063, 12.017], [3.434, 2.932, 5.601], [6.851, 10.217, 9.842], [5.918, 7.465, 7.079], [4.088, 4.281, 7.7], [10.306, 6.548, 5.308], [2.034, 10.627, 10.145], [8.363, 1.619, 7.652], [0.286, 5.98, 8.446], [9.605, 3.493, 10.651], [2.669, 10.062, 6.152], [2.652, 6.468, 13.181], [9.507, 0.617, 8.274], [7.537, 9.067, 8.907], [5.611, 6.534, 8.371], [2.092, 7.518, 6.138], [8.942, 9.605, 8.379], [4.738, 3.371, 6.504], [9.372, 3.271, 14.174], [9.818, 1.085, 9.757], [7.131, 2.637, 8.041], [1.788, 3.089, 7.564], [9.14, 5.532, 12.214], [5.706, 2.26, 7.274], [6.842, 6.506, 6.142], [1.474, 9.605, 12.548], [4.464, 0.406, 9.141], [9.655, 1.935, 11.084], [5.594, 4.916, 12.188], [5.594, 5.976, 10.938], [3.283, 5.35, 14.177], [8.374, 1.567, 11.958], [2.87, 1.411, 12.306], [4.021, 8.963, 10.788], [1.667, 0.398, 11.702], [9.102, 5.026, 10.676], [1.808, 2.898, 5.926], [3.081, 8.616, 6.786], [4.27, 10.131, 13.356], [1.839, 9.229, 23.278], [5.55, 9.428, 15.945], [5.339, 9.227, 23.274], [3.752, 9.389, 18.266], [0.094, 6.429, 18.982], [8.85, 7.056, 17.868], [3.59, 2.83, 22.84], [2.237, 2.806, 18.933], [3.598, 4.582, 19.025], [6.775, 3.752, 15.363], [9.013, 5.791, 15.166], [3.592, 4.299, 21.45], [7.091, 4.298, 21.459], [7.09, 6.214, 18.823], [1.848, 6.786, 23.223], [0.691, 5.82, 17.166], [0.089, 4.302, 21.462], [7.089, 2.825, 22.845], [1.876, 10.79, 19.626], [5.504, 0.32, 19.617], [8.839, 6.785, 23.23], [2.893, 8.165, 19.525], [0.496, 1.809, 19.154], [6.0, 1.236, 13.852], [4.2, 1.452, 17.01], [6.14, 6.372, 16.746], [1.843, 3.978, 23.27], [7.093, 1.573, 21.259], [4.806, 7.982, 17.08], [3.598, 6.827, 21.264], [0.082, 1.576, 21.264], [8.828, 5.573, 19.719], [5.342, 5.416, 21.747], [0.087, 9.548, 21.465], [7.092, 6.826, 21.268], [3.861, 2.26, 14.244], [3.588, 9.547, 21.458], [8.837, 3.976, 23.278], [6.912, 5.802, 14.992], [9.864, 0.342, 15.758], [3.591, 8.078, 22.851], [3.749, 1.115, 18.897], [0.089, 8.081, 22.858], [8.839, 5.417, 21.754], [1.176, 4.045, 15.19], [5.341, 1.533, 23.21], [7.09, 8.078, 22.854], [3.588, 1.572, 21.259], [8.592, 0.296, 19.602], [7.092, 9.545, 21.46], [5.341, 6.783, 23.224], [7.626, 2.438, 13.531], [0.088, 2.829, 22.848], [4.96, 2.925, 18.991], [5.34, 10.661, 21.741], [0.091, 6.828, 21.273], [8.837, 9.229, 23.282], [1.838, 10.665, 21.747], [5.337, 3.975, 23.271], [7.21, 10.086, 18.418], [6.988, 1.582, 17.676], [6.387, 8.197, 18.59], [3.832, 4.394, 17.014], [1.838, 1.537, 23.215], [8.838, 10.665, 21.748], [7.381, 2.618, 19.355], [1.842, 5.418, 21.748], [1.794, 5.416, 19.688], [8.836, 1.534, 23.221], [7.11, 4.212, 18.102], [1.053, 8.13, 19.005], [8.452, 9.626, 16.893], [1.918, 2.524, 13.967], [5.456, 2.95, 16.848], [3.268, 7.429, 15.94], [3.623, 6.726, 18.423], [5.256, 1.249, 11.51], [9.175, 7.778, 16.062], [3.595, 7.774, 13.143], [5.734, 5.884, 13.492], [6.773, 3.843, 12.405], [1.195, 6.639, 13.948], [2.547, 6.021, 11.614], [2.433, 5.583, 15.978], [9.3, 2.956, 19.228], [7.584, 7.896, 14.842], [6.591, 9.729, 14.294], [9.437, 3.832, 16.724], [10.323, 5.009, 13.692], [10.379, 1.49, 17.306], [6.095, 8.706, 12.608], [1.47, 3.954, 12.472], [2.317, 9.357, 14.707]]}, "run_times": ["melt and quench of 2 cells with the learned potential PET-MAD, 64 runs (166 atoms): 2,000 to 5,212 s each on 4 vCPUs (AMD EPYC, Intel Xeon).", "r²SCAN relaxation, 128 runs (166 atoms): 101 to 847 s each on 16 vCPUs (AMD EPYC, Intel Xeon).", "HSE06 single point, 4 runs (166 atoms): 490 to 643 s each on 16 vCPUs (AMD EPYC)."]}